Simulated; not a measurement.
{"formula": "Th3P4", "space_group": "I-43d", "property": "dielectric response", "method": {"name": "r²SCAN perturbation theory, at 0 K", "program": "dft", "known_error": "In our tests against measurements, in r²SCAN, electronic permittivities of main-group and closed-shell compounds were typically 4% too high (65 crystals), and static ones from 20 to 40 were 16% off (20, mostly measured at room temperature)."}, "notes": ["In our tests on crystals that have gaps under 1.5 eV and no Pb or Bi, the electronic permittivity was up to 40% off.", "The indices and the reflectance, at normal incidence, hold well below the gap and above the vibrations, and the polarisability is by Clausius and Mossotti's relation.", "Tensors have x along a and y in the plane of a and b, and a Born tensor is that of the atom at its site's listed position, with a row for each direction of the field.", "The listed frequencies are harmonic, at Γ and transverse, with each degenerate set given once. Stability away from Γ wasn't calculated.", "The static permittivity is for a cell that keeps its shape, so it leaves out any part from a piezoelectric strain.", "The values leave out spin–orbit coupling.", "The remaining notes are on the crystal's structure and ground state.", "With spin–orbit coupling a gap in r²SCAN is usually too narrow, so it needn't be nearer the real one than the gap without."], "caution": "Some of these results are doubtful; see the notes after them.", "values": {"static_permittivity": 34.4, "electronic_permittivity": 18.7, "ionic_permittivity": 15.7, "refractive_index": 4.33, "principal_refractive_indices": [4.329, 4.329, 4.329], "birefringence": 0.0, "reflectance_below_the_gap": 0.39, "electronic_polarisability_Å3_per_formula_unit": 33.3, "static_permittivity_tensor": [[34.4, 0, 0], [0, 34.4, 0], [0, 0, 34.4]], "electronic_permittivity_tensor": [[18.7, 0, 0], [0, 18.7, 0], [0, 0, 18.7]], "born_charges_e": [{"site": "Th", "mean": 5.26, "tensor": [[5.35, 0, 0], [0, 5.21, -0.34], [0, 0.34, 5.21]]}, {"site": "P", "mean": -3.94, "tensor": [[-3.94, -0.44, -0.02], [-0.02, -3.94, -0.44], [-0.44, -0.02, -3.94]]}], "infrared_active_frequencies_cm-1": [78, 129, 211, 220, 239], "permittivity_that_each_adds": [0.03, 0.16, 8.92, 6.41, 0.17], "other_optical_frequencies_cm-1": [85, 90, 113, 113, 213, 215, 238, 270, 272, 285, 301], "highest_polar_longitudinal_frequency_cm-1": 292}, "structure": {"cell": {"a": 8.674}, "sites": [["Th", "12a", 0.375, 0, 0.25], ["P", "16c", 0.078, 0.078, 0.078]], "relaxed_in": "r²SCAN", "starting_structure": "a measured one from the Crystallography Open Database"}, "ground_state": {"method": "r²SCAN", "program": "dft", "energy_above_hull_meV_per_atom": 0, "magnetic_order": "none"}, "notes_on_the_results": {"notes": ["The k-mesh may be coarse for the vibrations. It wasn't refined further, since a small error in their forces would change the static permittivity by under 4%.", "The least direct gap is only 0.62 eV in r²SCAN, whose gaps are usually too narrow, so the electronic permittivity and the figures that grow with it may be too large. In our tests r²SCAN's ε∞ was 7% above measurement in GaAs, but 29% in Cu₂O, whose band edge has d states.", "Of the 15.7 that the ions add to the mean permittivity, 8.92 comes from the vibration at 211 cm⁻¹ (kinetic energy 90% P) and 6.41 from that at 220 cm⁻¹ (93% P). The lowest vibration that adds 0.1 or more is at 129 cm⁻¹ (98% Th), and adds 0.16. The polar vibrations' mean frequency, weighted by what each adds and taken over inverse squares, is 213 cm⁻¹.", "The lowest optical vibration's kinetic energy is 99% Th, and the highest one's 99% P.", "The remaining notes are on the crystal's structure and ground state.", "At its size, the gap in r²SCAN is typically 20 to 40% too narrow, by our tests, and can be under half the real one."]}, "run_times": {"this_property": ["r²SCAN DFPT Γ-point phonons, permittivity and Born charges with their ground state (14 atoms, 5×5×5 k-mesh, further k-points of its own for the field's response): 54 s on 16 vCPUs (AMD EPYC)."]}}